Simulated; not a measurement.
{"material": "amorphous Si₁₈Ge₁₃Se₄₇Te₂₂", "nominal_atomic_percent": {"Ge": 13.0, "Se": 47.0, "Si": 18.0, "Te": 22.0}, "how_its_cells_were_made": "A learned potential (a NEP) cooled 6 melts of about 100 atoms (starting temperature 1200 K) at 0.7 K/ps, under 0.3 GPa, and another, PET-MAD, annealed them. VASP, in r²SCAN+rVV10 without spin, then relaxed each glass's atoms and volume at 0 K. The melts were cooled under a load, which was chosen to bring six trial glasses near their measured densities. So fast a quench leaves more disorder than a real glass has, and the composition may really crystallise or unmix.", "cells": 6, "density": {"method": "The volume that VASP's r²SCAN+rVV10 gave after the learned potential's quench.", "known_error": "It was about 4% under the measured density in 32 chalcogenide glasses and films.", "g_per_cm3": 4.15}, "thermal_conductivity": {"method": "Calculated by the harmonic theory of Allen and Feldman, in r²SCAN+rVV10 without spin, by our plane-wave PAW DFT code. That relaxed each cell's atoms again at its volume, to 0.003 eV/Å, and found its force constants by perturbation theory, at 300 eV and Γ. They were interpolated to 4×4×4 wavevectors, with the long-ranged forces of the Born charges. Those forces are left out in cell 4, where the filled and empty levels at that k-point, which may be a defect's, lie within 0.5 eV, and the levels there are smeared by 0.05 eV. A mode's diffusivity sums its couplings to the others by the heat flux, and we gave that sum's delta function a Gaussian's standard deviation of 0.4 to 0.42 meV, which is four spacings of the lower half of the modes. The modes have Bose–Einstein statistics, and the structure is frozen at every temperature. Anharmonicity, the long free paths of sound waves, any electrons' heat and a film's interfaces are left out.", "known_error": "It usually reads low, and it failed its check on changes. For about 35 chalcogenide glasses and films at room temperature, it gave a median of about 0.75 of the measured value, and 0.6 to 1.15 for eight in ten. Most bulk selenides read about 0.7, as did Ge₂Sb₂Te₅, the best-measured film, while one laboratory's films and two Te-rich glasses mostly read high. It followed the changes among bulk Ge–Ga–Se glasses, but among like tellurides it did worse than assuming none. Other temperatures are unchecked, and many such glasses soften or crystallise below 600 K.", "numerical_tests": "In tests on about ten chalcogenide cells, another k-point moved the value at 300 K by up to 4%, and the recommended 500 eV by about 1% at most. Leaving out the Born charges' forces lowered it by 2 to 6%. VASP's force constants, with our own sum, gave 7% more in one cell. Twice the atoms moved GeSe₂'s by −1 ± 3%.", "at_300_k_w_per_m_k": 0.138, "its_standard_error_over_the_cells": 0.003, "by_cell_at_300_k_w_per_m_k": {"1": 0.138, "2": 0.142, "3": 0.14, "4": 0.126, "5": 0.14, "6": 0.144}, "thermal_diffusivity_at_300_k_mm2_per_s": 0.115, "by_temperature_w_per_m_k": {"100 K": 0.123, "150 K": 0.131, "200 K": 0.135, "250 K": 0.137, "300 K": 0.138, "400 K": 0.14, "500 K": 0.141, "600 K": 0.141}}, "minimum_thermal_conductivity": {"method": "Cahill and Pohl's formula, for comparison, with the speeds of sound from Voigt's averages of VASP's r²SCAN+rVV10 elastic constants. For those a learned potential proposed how the ions follow a strain.", "known_error": "It reads high. For about 35 chalcogenides, the value at 300 K was a median 1.3 times the measured one, and 1.1 to 2.1 for eight in ten. Such cells' Young's moduli average about 14% under the measured ones, so the speeds are probably a little low.", "longitudinal_and_transverse_speeds_km_per_s": [2.24, 1.22], "at_300_k_w_per_m_k": 0.26, "at_high_temperature_w_per_m_k": 0.26}, "thermodynamics": {"method": "Our harmonic sums over the same r²SCAN+rVV10 modes of our DFT code, at constant volume.", "known_error": "They weren't checked against measurements. They leave out anharmonicity, expansion, the glass transition and the configurational entropy.", "heat_capacity_j_per_g_k": {"100 K": 0.203, "150 K": 0.243, "200 K": 0.266, "250 K": 0.28, "300 K": 0.289, "400 K": 0.298, "500 K": 0.303, "600 K": 0.306}, "vibrational_entropy_at_300_k_j_per_k_and_mole_of_atoms": 39.3, "zero_point_energy_mev_per_atom": 31.8}, "vibrations": {"method": "Our sums over the same harmonic r²SCAN+rVV10 modes and Allen–Feldman diffusivities of our DFT code, with the cells pooled. A participation ratio is 1 where all atoms share a mode's energy equally.", "known_error": "They weren't checked against measurements. In four cells of various glasses, VASP's wavenumbers agreed within about 5 cm⁻¹ (root mean square). So small a cell describes the lowest band poorly, and overstates a localised mode's participation ratio.", "columns": ["per cent of the modes", "their mean diffusivity in mm²/s", "per cent of the conductivity at 300 K", "their mean participation ratio at Γ", "per cent of the infrared intensity at Γ, by the Born charges of cells 1, 2, 3, 5 and 6"], "by_wavenumber_per_cm": {"0 to 50": [16.0, 0.302, 45.1, 0.37, 1.2], "50 to 100": [24.9, 0.154, 35.6, 0.39, 3.8], "100 to 150": [15.9, 0.075, 10.9, 0.29, 4.7], "150 to 200": [10.1, 0.026, 2.3, 0.13, 5.4], "200 to 250": [10.1, 0.015, 1.3, 0.09, 8.7], "250 to 300": [4.7, 0.008, 0.3, 0.05, 8.2], "300 to 350": [2.9, 0.006, 0.1, 0.04, 5.4], "350 to 400": [5.1, 0.044, 1.6, 0.07, 35.1], "400 to 450": [6.0, 0.043, 1.7, 0.08, 19.9], "450 to 500": [4.3, 0.034, 0.9, 0.08, 7.4], "500 to 550": [0.2, 0.027, 0.0, 0.06, 0.2]}}, "dielectric_response": {"method": "Perturbation theory in r²SCAN+rVV10 by our DFT code, on one shifted k-point, with the ions' part from the harmonic modes at Γ. One soft mode can dominate that part in a cell, so these are medians over cells 1, 2, 3, 5 and 6.", "known_error": "These weren't checked against measurements, and defect levels in a quenched cell's gap can inflate them. In 99 chalcogenide cells the electronic constant was a median 6% above that of a method in VASP, and the static one 9%. In cells 1, 2, 3, 5 and 6, the program warned that the k-points may be too few for this response.", "electronic_dielectric_constant": 7.11, "static_dielectric_constant": 12.2, "mean_born_charges_e": {"Ge": 2.12, "Se": -1.33, "Si": 2.35, "Te": -0.36}}, "run_times": ["r²SCAN+rVV10 relaxation, perturbation theory with a field and Allen–Feldman sums in our DFT code, 5 runs (100 atoms): 1,000 to 1,272 s each on 16 vCPUs (AMD EPYC, Intel Xeon).", "r²SCAN+rVV10 relaxation, perturbation theory and Allen–Feldman sums in our DFT code (100 atoms): 1,085 s on 16 vCPUs (AMD EPYC)."]}